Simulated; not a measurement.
{"material": "amorphous SiO₂/largely crystalline HfO₂ with an oxide layer of 75% Dy and 25% Zr", "family": "dipole layers between amorphous silica and largely crystalline hafnia", "design": {"dopant": "Dy", "codopant": "Zr", "share": 25}, "added_cations_1e14_per_cm2": {"Dy": 5.44, "Zr": 1.81}, "method": "Learned potentials made this structure. NEP89 quenched the two films, and PET-MAD relaxed them, and then, with every mass set to 25 u, melted the middle of the stack at 5000 K, held it at 3200 K for 4.5 ps, cooled it to 1400 K in 9 ps and then to 100 K, and relaxed it. r²SCAN in our DFT code at 500 eV (PAW, Γ point, dipole correction) then relaxed it for up to 12 steps, towards 0.12 eV/Å. Atoms tagged 0 stayed where the potentials put them, and those tagged 2 moved as one body. The undoped stacks' and crystalline oxides' values were calculated beforehand in our DFT code, with the same PAW files. A threshold shift is the vacuum step of a blank, which is the same stack with a layer of HfO₂, less this stack's. The learned potential is poor for open 4f shells, so it melted Y in place of Dy, and only the DFT relaxation tells the two apart. There Dy is trivalent, with its 4f electrons held in the core, so their levels are left out of the gap.", "check_against_measurements": "This method missed its check: for six elements, differences between mean shifts were 0.32 V off, where 0.25 was allowed and predicting no change gives 0.44. That supports a large change's direction, and not its size. The other quantities are unchecked. Measured with Dy alone, in other stacks: about −0.25 V from a 1 nm cap, of which an unknown share reached the interface (Van Elshocht et al., Journal of Vacuum Science and Technology B 27, 209, 2009). No measured shift was compared for Zr.", "limits": "There is no silicon channel, gate metal or fixed charge, and the layer was put at the interface by hand. The potentials have no explicit long-range electrostatics. PET-MAD's energies favour large dipoles more than r²SCAN's do, so it probably exaggerates differences between layers. The slab's free faces can set its gap. The melt's height is fixed by an assumed volume for each oxide, which the added thickness mostly repeats.", "note": "This is one small glass. Its step scatters from glass to glass by 0.6 to 1.2 V, depending on the layer, so only the mean of many is a prediction. A state's shares are as our DFT code divides it among the atoms, and another division would give other shares.", "caution": "Some of these results are doubtful; see the notes after them.", "zero_of_the_shifts": "The blank only adds HfO₂ to HfO₂, which should shift nothing, yet its vacuum step lies 0.26 ± 0.05 V from that of the stack with no layer, for an unknown cause. So the zero of these shifts is unsure by about that much, and those from the blank were mostly more negative than the measured ones.", "threshold_shift_of_all_cells_V": {"mean": -0.361, "standard_error": 0.074, "cells": 127, "mean_from_the_stack_with_no_layer": -0.1}, "r2SCAN": {"vacuum_step_hafnia_less_silica_eV": -2.022, "slab_gap_eV": 3.694, "highest_filled_state_shares": {"O": 0.95, "Si": 0.03, "Hf": 0.0, "Dy": 0.02, "Zr": 0.0}, "lowest_empty_state_shares": {"O": 0.4, "Si": 0.0, "Hf": 0.59, "Dy": 0.0, "Zr": 0.01}, "threshold_shift_V": 0.16, "largest_force_left_eV_per_angstrom": 1.183, "dopants": {"Dy": {"effective_coordination_number": 5.1, "oxygen_bond_angstrom": 2.256, "share_of_its_oxygens_on_Si": 0.39, "share_of_its_oxygens_on_Hf": 0.68}, "Zr": {"effective_coordination_number": 5.51, "oxygen_bond_angstrom": 2.097, "share_of_its_oxygens_on_Si": 0.08, "share_of_its_oxygens_on_Hf": 0.92}}, "Si_O_Si_bridges": 42, "oxygens_on_one_Si": 12, "O_O_bonds": 0}, "structure_from_the_learned_potentials": {"cell_angstrom": [10.5, 10.5, 29.0], "elements": "O O O O Si O Si O O O O O Si O O Si Si Si O Si Si O O O Si O Si O O Si O O O Si O O O O O Si Si O O Si O O O O O Si Si O O O O O O Si Si O Si O O O Si Si O O Si O O Si O Hf Hf O O O O O O O O O O O O Hf O O Hf Hf O O O Hf Hf O O Hf O Hf Hf O Hf Hf Hf Hf O O Hf O Hf O O O O O O O O O O Hf O O O O Hf Hf Hf Hf O O O O Hf O Hf O O Hf O O Dy O O O O Zr O Dy Dy O Zr O Dy O Dy O O O O O Dy", "tags": "010011110010000101000110111100010010000011101100100010111111000110101101212112222211122112221222111211121121112222121111211121222112122222212111111111111111111111111", "positions_angstrom": [[7.958, 3.794, 7.604], [6.03, 8.53, 10.081], [5.118, 6.359, 5.304], [9.864, 5.05, 6.054], [2.878, 9.745, 9.524], [0.765, 3.058, 9.744], [3.455, 2.038, 10.372], [5.251, 9.033, 12.786], [9.252, 0.925, 7.756], [0.346, 1.408, 5.623], [4.914, 1.438, 10.654], [6.62, 9.999, 7.618], [1.799, 3.466, 8.567], [5.679, 4.941, 7.393], [5.818, 0.955, 5.445], [1.555, 7.702, 11.325], [1.825, 1.175, 6.3], [5.601, 7.965, 11.569], [1.164, 7.209, 6.511], [4.845, 2.131, 5.996], [5.746, 4.946, 5.76], [6.492, 3.35, 9.658], [7.011, 2.266, 12.071], [1.703, 10.051, 6.306], [10.315, 2.046, 10.605], [4.795, 6.6, 11.61], [8.176, 6.402, 11.919], [7.587, 4.925, 12.184], [5.318, 7.782, 7.634], [0.31, 5.913, 7.085], [3.46, 8.271, 5.959], [3.085, 2.592, 11.877], [8.858, 8.914, 8.785], [5.643, 9.071, 8.567], [2.003, 6.185, 11.344], [2.117, 8.838, 8.385], [7.311, 4.863, 5.296], [4.976, 3.59, 5.244], [1.847, 2.175, 7.588], [2.095, 8.552, 6.786], [9.509, 7.528, 9.397], [7.223, 9.538, 15.007], [7.543, 0.687, 9.82], [9.296, 1.217, 6.126], [0.471, 6.166, 14.787], [3.252, 3.384, 9.364], [4.357, 10.012, 8.885], [9.771, 6.56, 8.111], [8.49, 6.685, 10.367], [6.4, 3.652, 8.077], [5.002, 7.804, 6.034], [8.697, 2.614, 5.55], [0.273, 7.898, 10.321], [8.28, 0.032, 5.577], [10.142, 0.494, 10.036], [7.063, 7.521, 12.381], [1.596, 3.998, 13.604], [8.904, 0.061, 9.088], [7.374, 2.203, 10.446], [2.581, 3.928, 19.171], [6.719, 10.214, 5.981], [3.318, 1.574, 5.722], [5.481, 2.404, 7.506], [2.687, 8.812, 10.851], [10.478, 7.496, 13.857], [8.514, 4.124, 6.108], [2.474, 0.78, 9.906], [6.064, 8.851, 5.356], [6.89, 3.677, 12.948], [9.399, 6.714, 12.92], [1.253, 4.799, 7.818], [1.774, 5.135, 14.681], [6.348, 2.556, 21.932], [6.333, 0.638, 18.439], [7.813, 2.554, 23.325], [7.367, 9.231, 18.499], [7.473, 6.602, 15.175], [1.095, 6.056, 21.935], [1.096, 9.561, 21.932], [1.098, 2.56, 21.942], [9.071, 9.57, 21.734], [3.86, 7.81, 23.691], [9.988, 6.334, 17.79], [10.072, 9.749, 17.804], [3.161, 5.989, 14.314], [6.666, 4.302, 23.754], [3.823, 9.571, 21.736], [9.01, 9.765, 19.634], [7.273, 6.465, 18.603], [3.858, 4.308, 23.702], [5.236, 7.805, 22.226], [7.818, 6.053, 23.324], [2.083, 1.409, 16.368], [1.421, 7.809, 23.744], [9.074, 2.557, 21.743], [5.23, 0.807, 22.224], [3.802, 5.789, 16.296], [10.0, 0.936, 15.102], [4.801, 6.067, 18.149], [10.48, 0.809, 22.227], [7.832, 4.167, 19.65], [5.839, 7.871, 18.089], [3.468, 9.604, 19.539], [6.671, 7.804, 23.75], [1.058, 0.929, 17.932], [6.43, 2.737, 15.859], [7.818, 9.558, 23.321], [0.955, 7.91, 18.18], [4.993, 0.679, 20.104], [7.708, 3.975, 17.06], [2.568, 6.056, 23.321], [6.345, 9.556, 21.936], [2.566, 2.558, 23.329], [9.105, 4.308, 23.698], [2.17, 4.6, 16.14], [1.414, 0.806, 23.753], [4.827, 9.778, 17.882], [7.846, 1.021, 19.682], [2.404, 6.754, 17.538], [5.05, 4.276, 20.117], [9.105, 0.806, 23.699], [5.017, 7.682, 16.041], [10.183, 2.348, 17.956], [9.051, 5.91, 19.54], [6.662, 0.807, 23.75], [9.924, 7.868, 19.933], [3.856, 0.809, 23.698], [1.417, 4.31, 23.756], [10.483, 7.809, 22.222], [3.849, 2.596, 19.634], [6.318, 7.994, 14.422], [10.482, 4.306, 22.23], [2.114, 8.009, 19.829], [9.072, 6.059, 21.738], [9.11, 7.81, 23.691], [3.825, 6.054, 21.738], [2.567, 9.561, 23.319], [3.823, 2.561, 21.744], [5.23, 4.303, 22.229], [10.3, 4.371, 20.117], [6.347, 6.052, 21.939], [9.21, 2.655, 19.608], [4.904, 8.034, 19.886], [2.54, 0.993, 19.352], [8.916, 5.342, 15.908], [10.349, 0.759, 20.078], [5.299, 3.728, 13.213], [5.189, 1.366, 15.145], [2.962, 0.437, 13.868], [8.946, 10.142, 15.884], [2.163, 9.524, 17.726], [1.247, 1.797, 13.883], [3.159, 5.932, 19.624], [5.212, 4.337, 16.36], [6.238, 4.565, 18.383], [8.877, 2.791, 10.409], [4.739, 1.269, 12.83], [7.637, 3.485, 14.405], [3.488, 4.911, 12.181], [1.089, 8.129, 12.877], [7.424, 1.117, 16.799], [5.42, 2.473, 18.163], [9.909, 8.505, 14.972], [0.188, 1.882, 12.13], [3.578, 0.013, 15.829]]}, "structure_after_r2SCAN": {"cell_angstrom": [10.5, 10.5, 29.0], "elements": "O O O O Si O Si O O O O O Si O O Si Si Si O Si Si O O O Si O Si O O Si O O O Si O O O O O Si Si O O Si O O O O O Si Si O O O O O O Si Si O Si O O O Si Si O O Si O O Si O Hf Hf O O O O O O O O O O O O Hf O O Hf Hf O O O Hf Hf O O Hf O Hf Hf O Hf Hf Hf Hf O O Hf O Hf O O O O O O O O O O Hf O O O O Hf Hf Hf Hf O O O O Hf O Hf O O Hf O O Dy O O O O Zr O Dy Dy O Zr O Dy O Dy O O O O O Dy", "tags": "010011110010000101000110111100010010000011101100100010111111000110101101212112222211122112221222111211121121112222121111211121222112122222212111111111111111111111111", "positions_angstrom": [[7.958, 3.794, 7.604], [6.142, 8.56, 10.024], [5.118, 6.359, 5.304], [9.864, 5.05, 6.054], [2.881, 9.768, 9.5], [0.785, 3.053, 9.751], [3.496, 2.054, 10.359], [5.337, 9.248, 12.559], [9.252, 0.925, 7.756], [0.346, 1.408, 5.623], [4.972, 1.472, 10.557], [6.62, 9.999, 7.618], [1.799, 3.466, 8.567], [5.679, 4.941, 7.393], [5.818, 0.955, 5.445], [1.606, 7.737, 11.221], [1.825, 1.175, 6.3], [5.628, 8.034, 11.472], [1.164, 7.209, 6.511], [4.845, 2.131, 5.996], [5.746, 4.946, 5.76], [6.502, 3.384, 9.657], [7.046, 2.345, 12.016], [1.703, 10.051, 6.306], [10.322, 2.049, 10.597], [4.826, 6.681, 11.488], [8.207, 6.494, 11.906], [7.613, 5.017, 11.984], [5.318, 7.782, 7.634], [0.31, 5.913, 7.085], [3.46, 8.271, 5.959], [3.202, 2.595, 11.888], [8.858, 8.914, 8.785], [5.643, 9.071, 8.567], [2.055, 6.223, 11.257], [2.117, 8.838, 8.385], [7.311, 4.863, 5.296], [4.976, 3.59, 5.244], [1.847, 2.175, 7.588], [2.095, 8.552, 6.786], [9.568, 7.568, 9.357], [7.427, 10.035, 14.477], [7.556, 0.696, 9.814], [9.296, 1.217, 6.126], [0.596, 6.369, 14.628], [3.25, 3.406, 9.378], [4.357, 10.012, 8.885], [9.771, 6.56, 8.111], [8.605, 6.789, 10.402], [6.4, 3.652, 8.077], [5.002, 7.804, 6.034], [8.697, 2.614, 5.55], [0.377, 7.949, 10.183], [8.28, 0.032, 5.577], [10.146, 0.49, 10.043], [7.053, 7.58, 12.329], [1.844, 4.21, 13.476], [8.912, 0.06, 9.08], [7.4, 2.226, 10.393], [2.692, 4.551, 18.864], [6.719, 10.214, 5.981], [3.318, 1.574, 5.722], [5.481, 2.404, 7.506], [2.766, 8.831, 10.823], [10.512, 7.698, 13.792], [8.514, 4.124, 6.108], [2.495, 0.803, 9.914], [6.064, 8.851, 5.356], [7.032, 3.785, 12.839], [9.296, 6.815, 13.076], [1.253, 4.799, 7.818], [1.933, 5.409, 14.5], [6.487, 3.171, 21.531], [6.466, 1.216, 18.054], [7.952, 3.168, 22.924], [7.508, 9.802, 18.106], [7.437, 7.135, 15.352], [1.234, 6.671, 21.534], [1.234, 10.175, 21.531], [1.236, 3.174, 21.541], [9.21, 10.184, 21.333], [3.998, 8.425, 23.29], [10.072, 6.847, 17.44], [10.157, 10.256, 17.465], [3.229, 6.353, 13.999], [6.804, 4.916, 23.353], [3.961, 10.185, 21.335], [9.143, 10.376, 19.261], [7.364, 7.036, 18.353], [3.996, 4.923, 23.301], [5.374, 8.419, 21.824], [7.956, 6.668, 22.923], [2.428, 1.902, 15.907], [1.559, 8.424, 23.343], [9.212, 3.172, 21.342], [5.368, 1.421, 21.823], [3.892, 6.345, 15.958], [10.529, 1.184, 15.258], [4.929, 6.666, 17.753], [10.618, 1.424, 21.826], [7.99, 4.733, 19.246], [5.971, 8.433, 17.77], [3.554, 10.221, 19.18], [6.809, 8.419, 23.349], [1.156, 1.491, 17.264], [6.333, 3.22, 15.491], [7.956, 10.172, 22.92], [1.027, 8.46, 17.806], [5.117, 1.3, 19.726], [7.752, 4.388, 16.716], [2.706, 6.671, 22.92], [6.483, 10.17, 21.534], [2.705, 3.172, 22.928], [9.244, 4.923, 23.297], [2.453, 5.016, 15.965], [1.552, 1.421, 23.352], [4.95, 10.327, 17.6], [7.988, 1.627, 19.259], [2.489, 7.32, 17.162], [5.188, 4.849, 19.71], [9.243, 1.42, 23.298], [4.998, 8.421, 15.7], [10.387, 2.983, 17.529], [9.161, 6.49, 19.188], [6.801, 1.421, 23.349], [10.07, 8.456, 19.564], [3.994, 1.424, 23.297], [1.556, 4.925, 23.355], [10.621, 8.424, 21.821], [3.937, 3.176, 19.212], [6.472, 8.426, 14.233], [10.62, 4.92, 21.829], [2.236, 8.606, 19.437], [9.211, 6.674, 21.337], [9.248, 8.425, 23.29], [3.964, 6.669, 21.337], [2.705, 10.176, 22.918], [3.961, 3.176, 21.342], [5.368, 4.917, 21.828], [10.441, 4.962, 19.735], [6.485, 6.667, 21.538], [9.405, 3.246, 19.183], [5.037, 8.606, 19.545], [2.662, 1.578, 18.825], [8.988, 5.739, 15.619], [10.469, 1.367, 19.689], [5.498, 3.859, 13.377], [5.28, 1.591, 14.972], [3.136, 0.404, 13.624], [9.004, 10.571, 15.625], [2.24, 10.057, 17.305], [1.618, 2.001, 13.637], [3.309, 6.549, 19.246], [5.32, 4.928, 16.013], [6.372, 5.137, 18.009], [8.899, 2.802, 10.349], [4.958, 1.08, 12.701], [7.9, 3.724, 14.218], [3.575, 4.983, 12.06], [1.034, 8.234, 12.694], [7.578, 1.566, 16.392], [5.517, 3.017, 17.719], [10.008, 8.737, 14.904], [0.18, 1.932, 12.128], [3.717, 0.153, 15.629]]}, "notes_on_the_results": {"known_limit": "Where our DFT code holds a lanthanide's 4f shell in the core, it uses pslibrary's PAW files with an added f projector. That projector was set by agreement with VASP, so a repeat in VASP isn't wholly independent. "}, "run_times": ["melt and quench of 2 cells with the learned potential PET-MAD, 64 runs (165 atoms): 3,005 to 5,240 s each on 4 vCPUs (AMD EPYC).", "r²SCAN relaxation in our DFT code, 128 runs (165 atoms): 149 to 958 s each on 16 vCPUs (AMD EPYC, Intel Xeon).", "HSE06 single point in our DFT code, 4 runs (165 atoms): 611 to 1,019 s each on 16 vCPUs (AMD EPYC, Intel Xeon)."]}